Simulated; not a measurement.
{"formula": "Au5Sb4", "space_group": "I4/m", "property": "Mössbauer parameters", "of": {"nucleus": "197Au"}, "method": {"name": "r²SCAN+rVV10", "program": "dft", "known_error": "Those of linear gold(I) were 11 to 38% too small, and those of square-planar gold(III) up to 1.9 mm/s off, most of all where the measured one is near zero."}, "notes": ["Spin–orbit coupling is left out, which can move the gradients at and beside Au and Sb. In our tests it moved some heavy elements' by next to nothing, and Bi's in Bi₂Se₃ by over half.", "The line was fitted to shifts from −1.47 to +2.45 mm/s, so one outside that range may be further off."], "structure": {"cell": {"a": 8.918, "c": 5.471}, "sites": [["Au", "2a", 0, 0, 0], ["Au", "8h", 0.2041, 0.4222, 0], ["Sb", "8h", 0.1275, 0.7188, 0]], "relaxed_in": "r²SCAN+rVV10", "starting_structure": "a calculated one from the Alexandria database"}, "values": {"sites": {"Au1": {"isomer_shift_mm_per_s": null, "quadrupole_splitting_mm_per_s": 2.71, "Vzz_1e21_V_per_m2": 25.5, "asymmetry": 0, "Vzz_axis": "along c"}, "Au2": {"isomer_shift_mm_per_s": null, "quadrupole_splitting_mm_per_s": 2.47, "Vzz_1e21_V_per_m2": 21.8, "asymmetry": 0.65, "Vzz_axis": "at right angles to c"}}}, "ground_state": {"method": "r²SCAN+rVV10", "program": "dft", "energy_above_hull_meV_per_atom": 113, "magnetic_order": "none"}, "notes_on_the_results": {"notes": ["The parameters are for atoms at rest. Velocities are for the γ ray of 77.3 keV. The splitting has the sign of eQVzz, for the ground level's tabulated quadrupole moment Q of +547 mb (Stone, IAEA, INDC(NDS)-0833, 2021). A site's number counts its element's sites in the structure's order.", "At Au1 the isomer shift comes out as +2.62 mm/s.", "At Au2 the isomer shift comes out as +3.76 mm/s.", "By Löwdin's projections in the DFT code, Au1's d orbitals hold 9.68 electrons, and dxy + dx²−y² − (dxz + dyz)/2 − dz² is −0.18, with z along the axis of Vzz; Au2's d orbitals hold 9.66 electrons, and dxy + dx²−y² − (dxz + dyz)/2 − dz² is −0.16, with z along the axis of Vzz. These counts move charge from anions to cations, so they compare only between sites with like neighbours, and to about 0.03 electron. A positive imbalance makes Vzz more positive, but uneven p orbitals, which aren't counted, often outweigh it.", "The isomer shift is against a source in Pt, from the density at the nucleus by a straight line that is fitted to the measured shifts of 12 sites. It misses those by nearly a fifth of their range, so the shift isn't given as a value.", "The remaining notes are on the crystal's structure and ground state.", "Another structure of this formula, one from OQMD in space group P2_1/c, lies 68 meV per atom below the crystal."]}, "run_times": {"this_property": ["r²SCAN+rVV10 single point with electric field gradients (9 atoms, 2,048 k-points): 40 s on 16 vCPUs (Intel Xeon).", "r²SCAN+rVV10 single point with electric field gradients on a coarser k-mesh as a check (9 atoms, 864 k-points): 46 s on 4 vCPUs (Intel Xeon).", "r²SCAN+rVV10 single point (9 atoms, 384 k-points): 34 s on 16 vCPUs (Intel Xeon).", "Together these used 23 vCPU-minutes."]}}